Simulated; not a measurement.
{"formula": "BaSn2S5", "space_group": "Pccn", "property": "Seebeck coefficient against doping and temperature", "of": {"carriers": "holes"}, "method": {"name": "Boltzmann equation at a constant relaxation time, on r²SCAN's bands with spin–orbit coupling and without rVV10", "program": "The DFT code and BoltzTraP2 26.3.1", "known_error": "In our only tests with gaps over 1 eV in r²SCAN, on three oxides and TiCoSb, whose gaps reach 2.2 eV, it fell short of all 14 measured coefficients, typically by a third. Our checks add no k-points between the lines that a note describes, so a value can occasionally be off by several times what they show, above all where many bands cross near an edge, as in a supercell."}, "notes": ["Each mass is that of one parabolic band with as many holes and the same conductivity or Seebeck coefficient.", "The values without an axis are for grains of all orientations side by side.", "While one sign of carrier conducts, the coefficient depends on how the relaxation time changes with energy, and not on its length. The second set of values has scattering in proportion to the density of states, which in doped crystals missed measurements by more, nearly always falling short, and sometimes had the wrong sign.", "Doping only moves the Fermi level in the static crystal's bands, which is crude at 10²¹ per cm³. Phonon drag and polarons are left out, and whether the crystal can be so doped or so heated isn't calculated.", "The remaining notes are on the crystal's structure and ground state.", "The gap in r²SCAN+rVV10 is typically 20 to 30% too narrow, by our tests."], "caution": "Some of these results are doubtful; see the notes after them.", "structure": {"cell": {"a": 6.673, "b": 10.693, "c": 11.352}, "sites": [["Ba", "4c", 0.25, 0.25, 0.1979], ["Sn", "8e", 0.2463, 0.5597, 0.4716], ["S", "4d", 0.25, 0.75, 0.3438], ["S", "8e", 0.0499, 0.5287, 0.6505], ["S", "8e", 0.0708, 0.1357, 0.4364]], "relaxed_in": "r²SCAN+rVV10", "starting_structure": "a measured one from the Crystallography Open Database"}, "values": {"net_doping_per_cm3": [1e+18, 1e+19, 1e+20, 1e+21], "seebeck_coefficient_microvolt_per_K": {"300 K": [694, 496, 302, 122], "600 K": [759, 560, 362, 164], "900 K": [789, 590, 392, 193]}, "seebeck_coefficient_with_scattering_by_density_of_states_microvolt_per_K": {"300 K": [596, 399, 213, 89], "600 K": [712, 514, 318, 136], "900 K": [757, 559, 361, 167]}, "seebeck_coefficient_by_axis_microvolt_per_K": {"a": {"300 K": [714, 516, 321, 135], "600 K": [769, 570, 372, 171], "900 K": [794, 596, 397, 196]}, "b": {"300 K": [700, 502, 307, 121], "600 K": [760, 561, 363, 164], "900 K": [788, 590, 392, 192]}, "c": {"300 K": [null, null, null, null], "600 K": [null, null, null, 152], "900 K": [781, 582, 384, 188]}}, "conductivity_over_relaxation_time_1e18_per_ohm_m_s": {"300 K": [0.011, 0.11, 1.0, 8.5], "600 K": [0.0074, 0.074, 0.73, 6.5], "900 K": [0.0056, 0.056, 0.56, 5.0]}, "conductivity_over_relaxation_time_by_axis_1e18_per_ohm_m_s": {"a": {"300 K": [0.012, 0.12, 1.1, 11], "600 K": [0.0092, 0.092, 0.91, 8.4], "900 K": [0.0072, 0.072, 0.71, 6.5]}, "b": {"300 K": [0.01, 0.1, 0.99, 8.4], "600 K": [0.0073, 0.072, 0.72, 6.4], "900 K": [0.0055, 0.055, 0.54, 4.9]}, "c": {"300 K": [null, null, null, null], "600 K": [null, null, null, 4.8], "900 K": [0.0042, 0.042, 0.41, 3.6]}}, "undoped_seebeck_coefficient_microvolt_per_K": {"900 K": -508}, "undoped_seebeck_coefficient_with_scattering_by_density_of_states_microvolt_per_K": {"900 K": -1045}, "undoped_seebeck_coefficient_by_axis_microvolt_per_K": {"a": {"900 K": -423}, "b": {"900 K": -719}, "c": {"900 K": null}}, "undoped_conductivity_over_relaxation_time_1e18_per_ohm_m_s": {"900 K": 2.8e-05}, "undoped_conductivity_over_relaxation_time_by_axis_1e18_per_ohm_m_s": {"a": {"900 K": 3.2e-05}, "b": {"900 K": 3.8e-05}, "c": {"900 K": 1.3e-05}}, "undoped_carriers_of_each_sign_per_cm3": {"900 K": 1400000000000000.0}, "fermi_level_below_the_valence_band_top_eV": {"300 K": [-0.14, -0.08, -0.02, 0.06], "600 K": [-0.35, -0.23, -0.11, 0.03], "900 K": [-0.57, -0.39, -0.21, -0.02]}, "conductivity_mass_in_electron_masses": {"300 K": [2.7, 2.7, 2.7, 3.3], "600 K": [3.8, 3.8, 3.8, 4.3], "900 K": [5.0, 5.0, 5.1, 5.6]}, "seebeck_mass_in_electron_masses": {"300 K": [4.7, 4.7, 4.8, 4.6], "600 K": [3.9, 3.9, 3.9, 3.5], "900 K": [3.3, 3.3, 3.3, 3.0]}, "highest_power_factor_over_relaxation_time_1e10_W_per_m_K2_s": {"300 K": 14, "600 K": 18, "900 K": 19}, "doping_at_that_power_factor_per_cm3": {"300 K": 5e+20, "600 K": 7e+20, "900 K": 1e+21}, "seebeck_coefficient_at_that_power_factor_microvolt_per_K": {"300 K": 171, "600 K": 191, "900 K": 193}, "gap_of_these_bands_eV": 1.99}, "ground_state": {"method": "r²SCAN+rVV10", "program": "dft", "energy_above_hull_meV_per_atom": 6, "magnetic_order": "none"}, "notes_on_the_results": {"notes": ["The bands have a gap of 1.99 eV, against a gap of 1.99 eV without spin–orbit coupling.", "Within 0.3 eV of their top, the valence bands have maxima at a point near k = (0, 0, 0.39) (2 valleys), at the zone-boundary point k = (0, 0.5, 0) (one valley, 0.03 eV lower), at the zone-boundary point k = (0.5, 0.5, 0) (one valley, 0.10 eV lower), at a point near k = (0.27, 0.5, 0.5) (2 valleys, shared by 2 bands, 0.13 eV lower) and further off at other points. Here k is in the reciprocal axes of the conventional cell. Valleys with a barrier of under 15 meV between them count as one. Where two bands cross, the interpolation can make the crossing look like a valley.", "The sums count the calculated bands' states within 1.2 eV of the band edges, with BoltzTraP2's limit on the Fermi function's argument (fd._FD_XMAX) set to 60. For the second set, our script finds the mean squared velocity at each energy in bins of 0.005 meV, on up to eight randomly shifted k-meshes.", "BoltzTraP2 interpolated the bands from 184 k-points that symmetry leaves distinct, and misses further points near the edges by about 4 meV. The crystal's lattice planes lie up to 11.4 Å apart, so each k-point near a band edge was put on a line of 12 across the zone, at right angles to those planes. As a check, the sums were repeated with lines of half as many, and with a Fourier series that is smoother from one line to the next, each time with other random shifts. That changes the given tables of Seebeck coefficients and conductivities by 5% or less, with a coefficient's size taken as at least 86 μV/K and at most 500. Any that it changes by over 5%, or doesn't give, is null, as is an axis's coefficient wherever its conductivity is. So is any mass or power factor that rests on one, or itself changes by over 10%, or whose best doping isn't settled.", "The undoped values hang on the gap, and the coefficient above all on the assumption that electrons and holes have the same relaxation time. At 900 K they hold only for a perfect crystal, since a real one's defects can outnumber so few carriers. At 300 and 600 K so few carriers cross the gap that they aren't given.", "The highest power factor is sought among the dopings of 10¹⁷ to 10²¹ per cm³ that give the coefficient the carriers' own sign, and leave the Fermi level within 0.5 eV of the gap. At 900 K it is still rising at one of those limits."]}, "run_times": {"this_property": ["r²SCAN single point (32 atoms, 12 k-points): 22 s on 4 vCPUs (AMD EPYC).", "r²SCAN single point (32 atoms, 54 k-points): 13 s on 16 vCPUs (AMD EPYC).", "r²SCAN single point with band energies, 3 runs (32 atoms, 12 k-points): from 9 s (bands at 7 k-points) to 22 s (bands at 48 k-points) on 16 vCPUs (AMD EPYC), summing to 45 s.", "r²SCAN+SOC single point with band energies, 3 runs (32 atoms, 12 k-points): from 45 s (bands at 16 k-points) to 1.7 min (bands at 60 k-points) on 16 vCPUs (AMD EPYC), summing to 3.4 min.", "r²SCAN+SOC single point with band energies (32 atoms, 12 k-points, bands at 115 k-points): 10 min on 16 vCPUs (Intel Xeon).", "BoltzTraP2, band interpolation and Boltzmann transport, 3 runs (32 atoms, 31 bands): from 16 s (184 irreducible k-points) to 33 s (129 irreducible k-points) on 4 vCPUs (AMD EPYC), summing to 75 s.", "BoltzTraP2, band interpolation and search for valleys (32 atoms, 31 bands, 75 irreducible k-points): 3 s on 4 vCPUs (AMD EPYC).", "Together these used 4.0 vCPU-hours."]}}